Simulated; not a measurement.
{"formula": "Ca2NpIr3", "space_group": "R-3m", "property": "magnetic ground state among collinear orders", "method": {"name": "r²SCAN", "program": "dft", "known_error": "On compounds of Ce, Yb and the actinides in our tests, it told rightly whether a magnet has a net moment or is an antiferromagnet in 29 of 41, and gave moments to 30 of 43 that have no magnetic order."}, "notes": ["The moments are spins alone, and a site's is that within a sphere whose radius is about 0.4 of its atom's shortest bond.", "The values with spin–orbit coupling rest on a further run, with no atom moved and the spins started along c. All the others leave it out. A small change in an actinide's spin doesn't show that the coupling matters little.", "The polarisation is averaged over about 0.1 eV.", "A partly filled 5f shell has several states in r²SCAN, and a calculation can end in one that is up to 0.1 eV per atom above the lowest, with another gap and another ranking of the magnetic orders. In our tests, r²SCAN's volumes for metals with moments on uranium, plutonium or americium ran from 6% too small to 15% too large.", "The moments on neptunium are the spins alone, without the orbital moment, which opposes the spin and is usually as large or larger. The real moments on neptunium, and their order, may be quite different, and in many such metals they vanish.", "The fillings of the 5f orbitals in these states weren't compared, so some of the difference between them may not be a coupling of the spins.", "DFT can miss strong correlation in the 5f bands of neptunium, so the real states at the Fermi level may be quite different.", "r²SCAN can give a metal moments that are too large, or that the real one lacks, and can choose the wrong order."], "caution": "Some of these results are doubtful; see the notes after them.", "structure": {"cell": {"a": 5.761, "c": 12.374}, "sites": [["Ca", "6c", 0, 0, 0.3782], ["Np", "3a", 0, 0, 0], ["Ir", "9d", 0.5, 0, 0.5]], "relaxed_in": "r²SCAN", "starting_structure": "a guess, made by putting other elements into another crystal's structure, and relaxing or resizing it with learned potentials"}, "values": {"magnetic_order": "ferromagnetic", "kind_of_order_is_decided_in_this_method": true, "net_moment_μB_per_formula_unit": 2.88, "magnetisation_T": 0.28, "site_moments_μB": {"Ca": 0.04, "Np": 2.62, "Ir": -0.15}, "spin_polarisation_at_fermi_level_percent": 13, "with_spin_orbit": {"sizes_of_spin_moments_μB": {"Np": 2.4}, "net_spin_moment_μB_per_formula_unit": 2.7}, "without_it_on_the_same_k_points": {"sizes_of_spin_moments_μB": {"Np": 2.61}, "net_spin_moment_μB_per_formula_unit": 2.86}, "list_of_orders": [{"order": "parallel spins", "energy_meV_per_magnetic_atom": 0}, {"order": "spins opposed in 1/6 of the Np–Np pairs at 5.30 Å", "energy_meV_per_magnetic_atom": 50}, {"order": "spins opposed in 1/3 of the Np–Np pairs at 5.30 Å", "energy_meV_per_magnetic_atom": 95}, {"order": "spins opposed in 2/3 of the Np–Np pairs at 5.30 Å", "energy_meV_per_magnetic_atom": 169}, {"order": "spins opposed in all of the Np–Np pairs at 5.30 Å", "energy_meV_per_magnetic_atom": 232}]}, "ground_state": {"method": "r²SCAN", "program": "dft", "energy_above_hull_meV_per_atom": 0}, "notes_on_the_results": {"notes": ["By their coarse meshes of k-points, the list's energies can be several meV off.", "This is the lowest state found from six collinear starts. The list's distances and energies, per Np, are from rougher runs with fewer k-points, on the structure relaxed from parallel spins. With the two compared states relaxed and with the full k-points, the best other state of short period (spins opposed in 1/3 of the pairs at 5.30 Å) lies 94 meV per Np higher. An order that turns over less often, as with two layers up and two down, or unevenly, as with one spin in four, lies closer to parallel spins, at +50 meV per Np in the rougher runs, but isn't counted as the best other state. The list leaves out the state without moments, which lies at +1092."]}}